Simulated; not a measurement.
{"formula": "Zr4InSn", "space_group": "P4/mcc", "property": "electric field gradients and quadrupole couplings", "method": {"name": "r²SCAN", "program": "dft", "known_error": "In our tests on 74 crystals, 83 quadrupole couplings of various elements lay typically 10% from the measured ones, and within 25% four times in five, though small ones can be far off."}, "notes": ["The gradients are for atoms at rest. Vzz is the tensor's principal value of largest size. A coupling is the size of eQVzz/h, for the isotope's tabulated quadrupole moment Q (Stone, IAEA, INDC(NDS)-0833, 2021).", "Spin–orbit coupling is left out, which can move the gradients at and beside In and Sn. In our tests it moved some heavy elements' by next to nothing, and Bi's in Bi₂Se₃ by over half."], "caution": "Some of these results are doubtful; see the notes after them.", "structure": {"cell": {"a": 6.957, "c": 5.693}, "sites": [["Zr", "8m", 0.1494, 0.3518, 0], ["In", "2a", 0, 0, 0.25], ["Sn", "2c", 0.5, 0.5, 0.25]], "relaxed_in": "r²SCAN", "starting_structure": "a guess, made by putting other elements into a known structure and scaling its cell"}, "values": {"sites": {"Zr": {"Vzz_1e21_V_per_m2": 5.01, "asymmetry": 0.59, "isotope": "91Zr", "quadrupole_coupling_size_MHz": 21.3, "highest_NQR_line_MHz": 6.03}, "In": {"Vzz_1e21_V_per_m2": 10.6, "asymmetry": 0.0, "Vzz_axis": "along c (towards a neighbouring In)", "isotope": "115In", "quadrupole_coupling_size_MHz": 197, "highest_NQR_line_MHz": 32.9}, "Sn": {"Vzz_1e21_V_per_m2": 19.0, "asymmetry": 0.0}}}, "ground_state": {"method": "r²SCAN", "program": "dft", "energy_above_hull_meV_per_atom": 91, "magnetic_order": "none"}, "notes_on_the_results": {"notes": ["By Löwdin's projections, In's p orbital along the axis of Vzz holds 0.74 electrons, and the two across it 0.98 each on average. These counts move charge from anions to cations, so they compare only between sites with like neighbours, and to about 0.03 electron. In our tests such counts followed large changes of a gradient, but not always those of about 10%.", "At Zr and Sn, a coarser mesh of k-points may change the gradient by up to a quarter, or by 0.04 × 10²¹ V/m² where it is small."]}, "run_times": {"this_property": ["r²SCAN single point with electric field gradients (12 atoms, 686 k-points): 13 s on 16 vCPUs (AMD EPYC).", "r²SCAN single point with electric field gradients (12 atoms, 300 k-points): 20 s on 4 vCPUs (AMD EPYC).", "r²SCAN single point (12 atoms, 300 k-points): 32 s on 4 vCPUs (AMD EPYC).", "Together these used 6.9 vCPU-minutes."]}}